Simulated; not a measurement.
{"material": "amorphous Ti₂Y₂O₇ on monolayer MoS₂", "family": "amorphous insulators on monolayer channels", "design": {"channel": "MoS2", "host": "Y", "guest": "Ti", "share": 0.5, "nitrogen": 0}, "what": "one periodic stack of amorphous Ti₂Y₂O₇ and monolayer MoS₂, with two interfaces", "formula": "Mo12Ti20Y20H8O74S24", "method": "A stack is periodic, with one perfect trigonal prismatic sheet of 12 formula units between the two faces of a film of the insulator. The film was melted and quenched alone by the learned potential PET-MAD, with every mass set to 25 u, and four hydrogens on each face, which extra anions balance (two H₂O in an oxide). Restraints kept it within 21 Å, the anions apart, and each hydrogen on an anion near its face. That potential, with D3's dispersion, laid the sheet on the film and set the stack's height. Then r²SCAN+rVV10 relaxed its atoms for up to about eight steps at Γ, and r²SCAN at one other k-point lined up the sheet and the film's middle by the potentials at their atoms. The insulator's edges are medians over 6 cells of the glass alone, which PET-MAD quenched and r²SCAN relaxed. They are from PBE0 with 1/ε∞ of exact exchange, in one snapshot of PET-MAD's zero-point and 300 K vibrations. The sheet is cut from the 2H crystal, as r²SCAN+rVV10 relaxes that. Its edges are the free sheet's in HSE06, each moved as spin–orbit coupling moves r²SCAN's. The code is our DFT code, but for the crystal, the spin–orbit shifts and the glass's ε∞, which are VASP's.", "check_against_measurements": {"summary": "This method failed its check, against 20 barriers for holes by photoemission on MoS₂ and WS₂ of one or more layers. A change of insulator was 1.31 eV off (root mean square), where 0.5 was allowed and predicting no change gives 1.28. The values were 1.0 eV off, and the worst, one each of TiO₂ and ZnO, 2.5 eV. Three changes of channel on silica were 0.95 eV off, against 0.57. Six conduction edges by internal photoemission were from 0.4 eV too low to 1.4 eV too high. These figures are from before hydrogen was tethered to the anions in the melt. The channel's gap, which the barrier for electrons subtracts, is unchecked, as are the density, the permittivity and the bonds.", "properties": {}}, "caveats": ["The barriers rest on the dipoles of the film's faces, which the potential and the assumed amount of hydrogen set, and the standard errors leave that out. The potential feels no long-range field, and nothing keeps a film unpolarised. So a stack's barriers are for the film's middle, between faces whose own can differ by 2 eV. An insulator that is grown on a sheet may meet it quite differently, and its screening of the sheet's gap isn't included.", "A stack has a gap if r²SCAN gives it over 0.3 eV at its one k-point. The others are averaged in, and the mean is unsound if they are the majority.", "By our own rule, a cell is partly crystallised if its cations' strongest Bragg peak is over half a perfect crystal's. Glassy ones have 0.15 to 0.4 of it, and some lie between.", "The hybrid's gaps of these glasses can miss those of real films by about 2 eV either way. Silica's is 9.9 eV against a measured 8.9 (Afanas'ev and Stesmans, 2000).", "The quick quench leaves defects in some films, such as molecules of water, or silicon with under four anions."], "against_photoemission": "This very pair wasn't compared. In the check's TiO₂ on monolayer MoS₂, the barrier for holes is within 0.1 eV of one group's measured value. In the check's TiO₂ on multilayer MoS₂, the barrier for holes is 2.49 eV above one group's measured value. Those two groups' measurements conflict by about 2.5 eV, once the calculated change with thickness is allowed for. This design may miss by another amount.", "this_stack": {"electron_barrier_ev": 2.004, "hole_barrier_ev": 1.128, "r2scan_gap_at_one_k_point_ev": 1.849}, "mean_of_all_stacks": {"electron_barrier_ev": 2.047, "hole_barrier_ev": 1.086, "percent_with_a_gap": 100.0}, "partly_crystallised": false, "strongest_bragg_peak_of_the_cations": 0.265, "closest_pair_across_without_hydrogen": {"atoms": "S–O", "angstrom": 2.78}, "hydrogens_on_no_anion": 0, "oxygens_with_two_or_more_hydrogens": 0, "quench_ps": 15.0, "structure_from_learned_potential": {"lattice_angstrom": [[11.0, 0.0, 0.0], [-5.5, 9.526, 0.0], [0.0, 0.0, 23.716]], "sites_fractional": [["Mo", 0.1636, 0.6713, 0.0545], ["S", 0.8304, 0.337, 0.9891], ["S", 0.8316, 0.3407, 0.1208], ["Mo", 0.3297, 0.0059, 0.0544], ["S", 0.9974, 0.6725, 0.9889], ["S", 0.9945, 0.6704, 0.1186], ["Mo", 0.1637, 0.1718, 0.0548], ["S", 0.8315, 0.8407, 0.9902], ["S", 0.8321, 0.8374, 0.1217], ["Mo", 0.3293, 0.5054, 0.0547], ["S", 0.9966, 0.171, 0.9899], ["S", 0.0, 0.1748, 0.1216], ["Mo", 0.4965, 0.8398, 0.0561], ["S", 0.1629, 0.504, 0.9891], ["S", 0.1635, 0.5055, 0.1205], ["Mo", 0.4978, 0.3388, 0.054], ["S", 0.1636, 0.0057, 0.9889], ["S", 0.1642, 0.0057, 0.1203], ["Mo", 0.6654, 0.6727, 0.0554], ["S", 0.3302, 0.3389, 0.9888], ["S", 0.332, 0.3398, 0.1199], ["Mo", 0.8344, 0.0064, 0.0572], ["S", 0.4985, 0.6754, 0.9907], ["S", 0.4963, 0.6721, 0.1199], ["Mo", 0.665, 0.1737, 0.0558], ["S", 0.331, 0.8392, 0.9896], ["S", 0.3285, 0.8407, 0.12], ["Mo", 0.8298, 0.5038, 0.0538], ["S", 0.4983, 0.1712, 0.9888], ["S", 0.4965, 0.1732, 0.1202], ["Mo", 0.9978, 0.8398, 0.0546], ["S", 0.6644, 0.5069, 0.9888], ["S", 0.6648, 0.5044, 0.1198], ["Mo", 0.9972, 0.3383, 0.0551], ["S", 0.6688, 0.0065, 0.9935], ["S", 0.6646, 0.0066, 0.122], ["O", 0.5871, 0.2211, 0.7528], ["O", 0.7787, 0.6428, 0.737], ["Ti", 0.9231, 0.6172, 0.4084], ["O", 0.6123, 0.632, 0.2225], ["O", 0.0505, 0.8671, 0.7382], ["Ti", 0.0051, 0.1958, 0.7937], ["O", 0.7979, 0.4625, 0.2577], ["Ti", 0.462, 0.034, 0.7168], ["O", 0.6953, 0.606, 0.3361], ["O", 0.9949, 0.9733, 0.6372], ["Y", 0.4512, 0.7737, 0.8261], ["O", 0.5781, 0.5538, 0.6525], ["Ti", 0.7483, 0.1112, 0.408], ["O", 0.4336, 0.409, 0.4207], ["O", 0.2229, 0.6476, 0.8651], ["Y", 0.817, 0.6557, 0.2532], ["O", 0.3512, 0.3653, 0.5326], ["O", 0.1063, 0.4755, 0.2728], ["Ti", 0.1113, 0.0166, 0.3174], ["O", 0.7708, 0.4431, 0.4075], ["Y", 0.6628, 0.8824, 0.4942], ["O", 0.8551, 0.2118, 0.8068], ["O", 0.2615, 0.1492, 0.6171], ["O", 0.9278, 0.7901, 0.4145], ["O", 0.5415, 0.9717, 0.8794], ["Ti", 0.3473, 0.9341, 0.5161], ["O", 0.6193, 0.7816, 0.7701], ["O", 0.066, 0.3898, 0.732], ["Ti", 0.1778, 0.0494, 0.7766], ["Y", 0.1036, 0.2099, 0.6636], ["Y", 0.8484, 0.8797, 0.7444], ["O", 0.4336, 0.9459, 0.7822], ["Ti", 0.162, 0.6479, 0.2895], ["O", 0.6307, 0.0701, 0.6797], ["O", 0.61, 0.6951, 0.4369], ["Y", 0.2081, 0.2788, 0.4482], ["O", 0.0106, 0.5821, 0.7845], ["O", 0.2898, 0.6223, 0.764], ["Y", 0.1755, 0.9191, 0.6508], ["Ti", 0.5471, 0.6516, 0.7106], ["Y", 0.517, 0.1423, 0.8393], ["O", 0.2447, 0.4186, 0.629], ["O", 0.1731, 0.579, 0.5765], ["Ti", 0.8884, 0.239, 0.5544], ["Y", 0.6127, 0.4108, 0.707], ["Y", 0.3578, 0.368, 0.8234], ["O", 0.5615, 0.3467, 0.6087], ["O", 0.0822, 0.7363, 0.2444], ["O", 0.9308, 0.8739, 0.3023], ["O", 0.3095, 0.0696, 0.7185], ["O", 0.8526, 0.2066, 0.3459], ["Ti", 0.8358, 0.8744, 0.6009], ["O", 0.1861, 0.8505, 0.5581], ["Y", 0.078, 0.2979, 0.3214], ["Y", 0.0012, 0.6231, 0.5633], ["O", 0.1439, 0.405, 0.3991], ["Ti", 0.647, 0.5568, 0.5827], ["O", 0.3659, 0.9004, 0.6595], ["O", 0.5716, 0.078, 0.2883], ["O", 0.2432, 0.9763, 0.3303], ["O", 0.8318, 0.6769, 0.5949], ["O", 0.4832, 0.8949, 0.5392], ["Y", 0.2121, 0.6221, 0.4235], ["Y", 0.7093, 0.3074, 0.3183], ["O", 0.9212, 0.1048, 0.7224], ["O", 0.1421, 0.162, 0.263], ["O", 0.1089, 0.1322, 0.3727], ["O", 0.7133, 0.8212, 0.6631], ["Y", 0.8199, 0.2472, 0.7154], ["O", 0.9997, 0.0258, 0.8136], ["O", 0.0707, 0.3061, 0.5247], ["O", 0.6117, 0.1646, 0.4039], ["Ti", 0.9382, 0.6301, 0.7254], ["O", 0.0386, 0.6173, 0.3547], ["O", 0.3399, 0.7018, 0.2318], ["Y", 0.5564, 0.891, 0.6266], ["Ti", 0.9764, 0.9445, 0.4612], ["O", 0.4349, 0.5751, 0.8663], ["O", 0.4324, 0.6889, 0.6698], ["Ti", 0.3977, 0.245, 0.5694], ["Ti", 0.132, 0.5114, 0.8011], ["O", 0.4746, 0.4818, 0.7507], ["O", 0.3175, 0.865, 0.4465], ["O", 0.6125, 0.9302, 0.4008], ["O", 0.398, 0.5003, 0.3066], ["O", 0.5474, 0.3562, 0.8577], ["O", 0.3331, 0.5588, 0.4871], ["O", 0.8575, 0.0025, 0.4306], ["O", 0.7625, 0.1504, 0.4873], ["Ti", 0.2319, 0.4589, 0.5557], ["Y", 0.4254, 0.9608, 0.3599], ["Y", 0.6673, 0.3029, 0.4811], ["O", 0.1449, 0.3597, 0.8354], ["Ti", 0.5056, 0.5462, 0.4794], ["Ti", 0.4885, 0.6591, 0.26], ["O", 0.6251, 0.4758, 0.5084], ["O", 0.062, 0.6785, 0.6612], ["O", 0.5851, 0.6722, 0.5506], ["Y", 0.2041, 0.5784, 0.6738], ["O", 0.0239, 0.6156, 0.469], ["O", 0.3062, 0.729, 0.343], ["O", 0.8269, 0.4496, 0.6963], ["O", 0.7699, 0.9977, 0.5764], ["O", 0.305, 0.1215, 0.8328], ["O", 0.848, 0.3801, 0.547], ["O", 0.1928, 0.2168, 0.752], ["O", 0.4428, 0.1372, 0.5198], ["O", 0.601, 0.8119, 0.297], ["O", 0.5088, 0.307, 0.3226], ["Y", 0.7462, 0.8223, 0.3614], ["O", 0.864, 0.864, 0.5212], ["O", 0.9322, 0.2539, 0.6274], ["Ti", 0.5142, 0.4566, 0.3469], ["O", 0.1432, 0.072, 0.4848], ["H", 0.1056, 0.7406, 0.205], ["H", 0.2085, 0.1933, 0.2325], ["H", 0.3853, 0.7999, 0.2214], ["H", 0.6183, 0.0295, 0.2745], ["H", 0.3732, 0.5593, 0.8977], ["H", 0.6227, 0.4405, 0.8738], ["H", 0.169, 0.6812, 0.8846], ["H", 0.597, 0.9846, 0.9128]]}, "structure_after_r2scan": {"lattice_angstrom": [[11.0, 0.0, 0.0], [-5.5, 9.526, 0.0], [0.0, 0.0, 23.716]], "sites_fractional": [["Mo", 0.2149, 0.7014, 0.0517], ["S", 0.8811, 0.3684, 0.9857], ["S", 0.8812, 0.3699, 0.1183], ["Mo", 0.3804, 0.0358, 0.0519], ["S", 0.048, 0.7028, 0.9858], ["S", 0.0473, 0.701, 0.1159], ["Mo", 0.2147, 0.2028, 0.0527], ["S", 0.881, 0.8701, 0.9869], ["S", 0.8815, 0.8677, 0.1193], ["Mo", 0.3812, 0.5363, 0.0522], ["S", 0.0474, 0.2012, 0.9869], ["S", 0.0489, 0.2039, 0.119], ["Mo", 0.5478, 0.8706, 0.052], ["S", 0.214, 0.5338, 0.9865], ["S", 0.2136, 0.5347, 0.118], ["Mo", 0.5478, 0.3695, 0.052], ["S", 0.2137, 0.0364, 0.9862], ["S", 0.2145, 0.0356, 0.1184], ["Mo", 0.7144, 0.7033, 0.0527], ["S", 0.3804, 0.369, 0.9864], ["S", 0.3821, 0.3703, 0.1184], ["Mo", 0.8823, 0.0359, 0.0537], ["S", 0.5491, 0.7047, 0.9866], ["S", 0.5467, 0.7049, 0.1173], ["Mo", 0.7153, 0.2034, 0.0524], ["S", 0.3802, 0.8685, 0.9861], ["S", 0.3802, 0.8695, 0.1175], ["Mo", 0.8802, 0.5345, 0.0513], ["S", 0.548, 0.202, 0.9861], ["S", 0.5474, 0.2027, 0.1179], ["Mo", 0.0478, 0.8698, 0.0521], ["S", 0.7137, 0.5368, 0.9862], ["S", 0.7154, 0.5362, 0.1179], ["Mo", 0.0472, 0.3685, 0.0522], ["S", 0.7183, 0.0372, 0.9879], ["S", 0.7141, 0.0366, 0.1188], ["O", 0.581, 0.1982, 0.7585], ["O", 0.7831, 0.6589, 0.7371], ["Ti", 0.909, 0.61, 0.4097], ["O", 0.5962, 0.6217, 0.2213], ["O", 0.0677, 0.8972, 0.7392], ["Ti", 0.0038, 0.2059, 0.7909], ["O", 0.7795, 0.4522, 0.2593], ["Ti", 0.4424, 0.0057, 0.723], ["O", 0.6743, 0.5971, 0.3372], ["O", 0.977, 0.9568, 0.6404], ["Y", 0.4422, 0.7691, 0.8258], ["O", 0.5724, 0.5256, 0.6563], ["Ti", 0.7307, 0.1015, 0.4101], ["O", 0.4148, 0.4027, 0.4203], ["O", 0.2029, 0.6421, 0.8667], ["Y", 0.7979, 0.6451, 0.2561], ["O", 0.328, 0.3545, 0.5301], ["O", 0.0928, 0.4693, 0.2734], ["Ti", 0.0932, 0.0077, 0.3182], ["O", 0.7571, 0.4346, 0.4084], ["Y", 0.6487, 0.8751, 0.4978], ["O", 0.8521, 0.2134, 0.8088], ["O", 0.2343, 0.1353, 0.6156], ["O", 0.9126, 0.783, 0.4147], ["O", 0.563, 0.9755, 0.8755], ["Ti", 0.3349, 0.9201, 0.5182], ["O", 0.6136, 0.7718, 0.7738], ["O", 0.0517, 0.3842, 0.7313], ["Ti", 0.1771, 0.0643, 0.7766], ["Y", 0.0804, 0.2004, 0.6598], ["Y", 0.8504, 0.8834, 0.7456], ["O", 0.3978, 0.933, 0.7921], ["Ti", 0.1481, 0.6416, 0.2905], ["O", 0.6084, 0.0415, 0.6855], ["O", 0.5966, 0.69, 0.4399], ["Y", 0.1881, 0.2729, 0.4479], ["O", 0.975, 0.556, 0.7823], ["O", 0.2696, 0.6267, 0.765], ["Y", 0.1661, 0.9128, 0.6537], ["Ti", 0.5587, 0.6366, 0.7151], ["Y", 0.5129, 0.1402, 0.8434], ["O", 0.2269, 0.4117, 0.6281], ["O", 0.1632, 0.5797, 0.5775], ["Ti", 0.8719, 0.242, 0.5532], ["Y", 0.5285, 0.3295, 0.6989], ["Y", 0.3587, 0.372, 0.8287], ["O", 0.5245, 0.3177, 0.6013], ["O", 0.0593, 0.7237, 0.2458], ["O", 0.9121, 0.868, 0.3032], ["O", 0.3341, 0.0906, 0.7105], ["O", 0.8344, 0.1966, 0.3477], ["Ti", 0.8202, 0.8546, 0.6025], ["O", 0.1751, 0.8453, 0.5615], ["Y", 0.0575, 0.2871, 0.3209], ["Y", 0.9881, 0.6195, 0.5642], ["O", 0.1254, 0.3972, 0.3975], ["Ti", 0.6263, 0.5377, 0.5835], ["O", 0.3372, 0.8572, 0.671], ["O", 0.5529, 0.065, 0.2902], ["O", 0.2224, 0.9633, 0.3325], ["O", 0.8124, 0.6623, 0.5933], ["O", 0.4674, 0.8816, 0.5449], ["Y", 0.1959, 0.6139, 0.4234], ["Y", 0.6908, 0.2957, 0.3197], ["O", 0.9086, 0.1021, 0.7222], ["O", 0.1315, 0.1548, 0.2632], ["O", 0.0891, 0.122, 0.3738], ["O", 0.7025, 0.8025, 0.6664], ["Y", 0.7963, 0.2326, 0.7181], ["O", 0.0077, 0.0422, 0.8138], ["O", 0.0535, 0.3061, 0.524], ["O", 0.5943, 0.1553, 0.4054], ["Ti", 0.8933, 0.5872, 0.7204], ["O", 0.0248, 0.6106, 0.3558], ["O", 0.3287, 0.697, 0.232], ["Y", 0.5406, 0.8631, 0.6318], ["Ti", 0.9615, 0.9378, 0.4622], ["O", 0.4163, 0.5756, 0.871], ["O", 0.4297, 0.6612, 0.6774], ["Ti", 0.3602, 0.2207, 0.5627], ["Ti", 0.1132, 0.5091, 0.8008], ["O", 0.4774, 0.4638, 0.755], ["O", 0.3056, 0.8512, 0.4484], ["O", 0.5963, 0.9215, 0.4019], ["O", 0.3776, 0.4867, 0.3049], ["O", 0.5452, 0.3551, 0.8645], ["O", 0.3176, 0.5537, 0.4868], ["O", 0.841, 0.9956, 0.4333], ["O", 0.7423, 0.1395, 0.4908], ["Ti", 0.2163, 0.4563, 0.5554], ["Y", 0.4076, 0.9537, 0.3628], ["Y", 0.6462, 0.2939, 0.4815], ["O", 0.144, 0.3647, 0.8329], ["Ti", 0.4885, 0.5377, 0.4801], ["Ti", 0.4736, 0.6487, 0.2603], ["O", 0.6059, 0.466, 0.5072], ["O", 0.0332, 0.6613, 0.6624], ["O", 0.5626, 0.6542, 0.5547], ["Y", 0.2015, 0.582, 0.6751], ["O", 0.0115, 0.6111, 0.4698], ["O", 0.2925, 0.7222, 0.3437], ["O", 0.7666, 0.4148, 0.6932], ["O", 0.7459, 0.9703, 0.5809], ["O", 0.3087, 0.1364, 0.8325], ["O", 0.8308, 0.381, 0.5457], ["O", 0.1924, 0.2223, 0.7452], ["O", 0.4201, 0.1193, 0.5156], ["O", 0.5854, 0.8011, 0.2979], ["O", 0.4901, 0.2954, 0.3239], ["Y", 0.7284, 0.8144, 0.3636], ["O", 0.8496, 0.8534, 0.5215], ["O", 0.9049, 0.2428, 0.6266], ["Ti", 0.4941, 0.4459, 0.3468], ["O", 0.1272, 0.0693, 0.4874], ["H", 0.0684, 0.7069, 0.2063], ["H", 0.2231, 0.206, 0.2461], ["H", 0.3748, 0.7969, 0.2244], ["H", 0.598, 0.013, 0.2786], ["H", 0.3364, 0.5576, 0.8947], ["H", 0.6306, 0.4403, 0.8737], ["H", 0.1539, 0.6903, 0.878], ["H", 0.6492, 0.0015, 0.8952]]}, "definitions": "The barrier for holes is the channel's valence edge less the insulator's, and that for electrons is the insulator's conduction edge less the channel's. By our own rule, the glass's valence edge passes over one filled level for every 20 anions, which in oxides usually puts it 0.2 to 0.7 eV under the highest, and with nitrogen can put it further. Its conduction edge passes over up to as many empty levels that are spread over fewer than ten atoms.", "run_times": ["r²SCAN and HSE06 on the channel in our DFT code, 2 runs (3 to 12 atoms): 8 to 30 s each on 16 vCPUs (AMD EPYC, Intel Xeon).", "melt, quench and vibrations of the glass with PET-MAD, 6 runs (99 atoms): 2,020 to 2,360 s each on 4 vCPUs (AMD EPYC).", "r²SCAN relaxation of the glass in our DFT code, 6 runs (99 atoms): 101 to 805 s each on 16 vCPUs (AMD EPYC, Intel Xeon).", "levels of the glass in our DFT code, once with HSE06 and twice with dielectric-dependent PBE0, 6 runs (99 atoms): 215 to 1,195 s each on 16 vCPUs (AMD EPYC, Intel Xeon).", "melt and quench of the film with PET-MAD, 16 runs (122 atoms): 1,054 to 2,323 s each on 4 vCPUs (AMD EPYC, Intel Xeon).", "relaxation of the sheet on the film with PET-MAD and D3, 16 runs (158 atoms): 390 to 633 s each on 4 vCPUs (AMD EPYC, Intel Xeon).", "r²SCAN+rVV10 relaxation of the stack in our DFT code, 16 runs (158 atoms): 59 to 191 s each on 16 vCPUs (AMD EPYC, Intel Xeon)."]}